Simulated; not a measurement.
{"formula": "K2ZrSi3O9", "space_group": "P6_3/m", "property": "point defect", "of": {"defect": "V on Zr's site"}, "method": {"name": "DD-RSH-CAM supercell at one k-point, with the atoms held where r²SCAN left them after a search in PBEsol, and corrected for its size", "program": "Our DFT code for the hybrid's energies, with VASP 6.6.1 for the search and the defect's orbitals, our DFT code for the band gap and the permittivities, and pydefect 0.10.1 for the correction", "known_error": "Only four levels of V to Ni in semiconductors were checked, which were 0.5 eV from measured ones on average and up to 1.2. Those checks against measurement, and any on this hybrid's levels in the notes, took its energies from VASP, and weren't repeated with our DFT code's, which are used here."}, "notes": ["Charges from +1 to −3 were calculated, in a supercell of 90 atoms whose images lie 10.2 Å apart. There, at one mean-value k-point, away from Γ, VASP relaxed 23 defect structures with PBEsol, and then, with r²SCAN, the best at each charge that the defect held. A relaxation stops, often at its first step in the second functional, once it is predicted to gain under 4 meV more in the first or 8 meV in the second, and that gain is counted. One that runs out of steps may have up to 50 meV left. The size correction (after Kumagai and Oba) uses a static permittivity of 8.8 to 9.4 by axis.", "Where V has a partly filled d or f shell, its levels are less sure, since its structures and spins come from semilocal functionals, and a hybrid too can misplace such a shell.", "Only the nearest neighbours are listed, so longer bonds may be left out.", "The remaining notes are on the crystal's structure and ground state.", "The gap in r²SCAN is typically 20 to 30% too narrow, by our tests."], "caution": "Some of these results are doubtful; see the notes after them.", "structure": {"cell": {"a": 6.927, "c": 10.242}, "sites": [["K", "4f", "1/3", "2/3", 0.0547], ["Zr", "2b", 0, 0, 0], ["Si", "6h", 0.3859, 0.1241, 0.25], ["O", "6h", 0.4841, 0.3949, 0.25], ["O", "12i", 0.0161, 0.7611, 0.6167]], "relaxed_in": "r²SCAN", "starting_structure": "a measured one from the Crystallography Open Database"}, "values": {"host_band_gap_eV": 9.13, "stable_charges": [1, 0, -1, -2], "transition_levels": [{"charges": "+1/0", "above_valence_band_eV": 2.15, "below_conduction_band_eV": 6.98}, {"charges": "0/-1", "above_valence_band_eV": 4.3, "below_conduction_band_eV": 4.82}, {"charges": "-1/-2", "above_valence_band_eV": 7.66, "below_conduction_band_eV": 1.47}]}, "ground_state": {"method": "r²SCAN", "program": "our DFT code", "energy_above_hull_meV_per_atom": 0, "magnetic_order": "none"}, "notes_on_the_results": {"notes": ["VASP then ran DD-RSH-CAM on four of the defect's structures and on the perfect cell, with the atoms held. Those are the states that were stable in r²SCAN or might become so, with any other spin that lay lowest in PBEsol but that neither of the two could hold, and the hybrid hasn't tested any other charge. The valence-band top is the perfect cell's highest level, moved by r²SCAN's step from its k-point to the true top, and the gap of 9.1 eV is DD-RSH-CAM's by our DFT code. DD-RSH-CAM's share of exact exchange falls from 100% at short range to 37% at long range, which is the inverse of the crystal's electronic permittivity, and is half way between at 0.3 Å. Where a band edge is made of d levels whose shell isn't full, DD-RSH-CAM's gap can be far too wide: by 1 to 3 eV in the monoxides from MnO to NiO (Liu et al., 2020, J. Phys.: Condens. Matter 32, 015502). In our tests it is 0.7 eV too wide in TiO₂, whose shell is empty, and in LiCoO₂, whose cobalt has no moment, it is 6.5 eV where HSE06 gives 4.2. Our DFT code then ran each of VASP's DD-RSH-CAM supercells again, with its own PAW files, starting from VASP's spins, and sought no other spin. The hybrid's energies and forces, the potentials for its size corrections and the perfect cell's levels are all our DFT code's. VASP's runs give only the shapes and heights of the defect's orbitals, which decide whether a state counts, and the atoms' shares of the spin.", "As the Fermi level rises through the gap, the defect's charge goes from +1 to 0, then −1, then −2. (+1/0) lies 2.15 eV above the valence-band top and 6.98 eV below the conduction-band bottom. (0/−1) lies 4.30 eV above the valence-band top and 4.82 eV below the conduction-band bottom. (−1/−2) lies 7.66 eV above the valence-band top and 1.47 eV below the conduction-band bottom.", "At a charge of +1, it has 6 O at 1.89 Å, where Zr had 6 O at 2.09 Å. At a charge of 0, with one unpaired electron and 94% of the atoms' spin on one V, it has 6 O at 1.91 to 1.96 Å, where Zr had 6 O at 2.09 Å. At a charge of −1, with two unpaired electrons and 99% of the atoms' spin on one V, it has 6 O at 2.03 Å, where Zr had 6 O at 2.09 Å. At a charge of −2, with three unpaired electrons and 100% of the atoms' spin on one V, it has 6 O at 2.14 Å, where Zr had 6 O at 2.09 Å.", "At a charge of +1, DD-RSH-CAM leaves a force of 1.3 eV/Å, net of any in the perfect cell, on an atom, so that state might gain up to some tenths of an eV by relaxing.", "In the study in r²SCAN, the last electron at a charge of −2 is bound hardly more deeply, if at all, than one that traps itself in the perfect crystal, which gains 0.80 eV with its self-interaction avoided. So it may belong or pass to the host, and that charge may not be stable."]}, "run_times": {"this_property": ["Our DFT code, r²SCAN DFPT permittivity and Born charges with their ground state (30 atoms, 48 k-points, further k-points of its own for the field's response): 18 s on 16 vCPUs (AMD EPYC).", "Our DFT code, RPA@r²SCAN dielectric matrix at one q-point with its ground state (30 atoms, 4 k-points, 1,775 empty bands, 150 eV screening cutoff): 75 s on 16 vCPUs (Intel Xeon).", "Our DFT code, DD-RSH-CAM single point (30 atoms, 18 k-points): 1.8 min on 16 vCPUs (Intel Xeon).", "Our DFT code, DD-RSH-CAM's screened stand-in single point with band energies (30 atoms, 18 k-points, bands at 1 k-point): 1.7 min on 16 vCPUs (Intel Xeon).", "Our DFT code, r²SCAN single point (30 atoms, 48 k-points): 14 s on 4 vCPUs (Intel Xeon 6975P-C).", "Our DFT code, HSE06 single point with band energies (30 atoms, 18 k-points, bands at 1 k-point): 97 s on 16 vCPUs (Intel Xeon).", "Our DFT code, r²SCAN single point with band energies (30 atoms, 75 k-points, bands at 4 k-points): 9 s on 16 vCPUs (Intel Xeon).", "Our DFT code, r²SCAN DFPT Γ-point phonons, permittivity and Born charges with their ground state (30 atoms, 48 k-points, further k-points of its own for the field's response): 2.6 min on 16 vCPUs (Intel Xeon).", "pydefect, finite-size charge corrections, 30 runs: 2 to 4 s each on 4 vCPUs, summing to 70 s.", "Our DFT code, DD-RSH-CAM single point of a supercell, 5 runs (90 atoms, 1 k-point): from 4.8 min to 42 min (spin-polarised) on 4 vCPUs (Intel Xeon), summing to 1.7 h.", "Its runs, timed or not, include those on the perfect crystal, and the semilocal search for the defect's structures."]}}